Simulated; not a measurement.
{"formula": "YAg3Ti4O12", "space_group": "Im-3", "property": "optical response and colour of a metal", "method": {"name": "r²SCAN", "program": "dft", "known_error": "In our tests on 21 metals, its reflectance near 633 nm missed the measured one by 4 percentage points in the median, but by 19 to 28 in copper, TiN and AuAl₂, and in an earlier test by 38 in VN."}, "notes": ["The spectrum is that of independent particles, without local fields or spin–orbit coupling. The free electrons' damping isn't calculated, but taken as 0.1 eV. The transitions between bands are smeared by 0.1 eV, and their lifetimes, which would smooth peaks and dips, are left out.", "A reflectance is a flat surface's at normal incidence, and the colour is that of its mirror reflection in daylight. They and ε are means over polarisations. The film is free-standing and has that mean ε, and the sunlight is AM1.5G. The sphere is far smaller than the wavelength, and a value for a range is a mean over photon energy.", "These are the figures of the magnetic order that is given, and can change much with that order. The plasma energy and colour can be far off if the moments are false.", "The lowest plasmon is taken as the first energy at which ε₁ rises through zero with an ε₂ under 2, or under 5 if that zero is sharp. The strongest peak of energy loss can lie far higher.", "The remaining notes are on the crystal's structure and ground state.", "Without a U, r²SCAN can turn an insulating oxide or halide with moments into a metal.", "r²SCAN can give a metal moments that are too large, or that the real one lacks, and can choose the wrong order."], "structure": {"cell": {"a": 7.594}, "sites": [["Ag", "6b", 0, 0.5, 0.5], ["Y", "2a", 0, 0, 0], ["Ti", "8c", 0.25, 0.25, 0.25], ["O", "24g", 0, 0.1917, 0.2805]], "relaxed_in": "r²SCAN", "starting_structure": "a calculated one from the Open Quantum Materials Database"}, "values": {"unscreened_plasma_energy_of_free_electrons_eV": 1.56, "lowest_plasmon_eV": 0.57, "interband_onset_eV": null, "width_of_clear_window_above_plasmon_eV": 0.74, "reflectance_percent": {"450 nm": 23, "550 nm": 27, "633 nm": 29, "650 nm": 29}, "permittivity_at_633_nm": {"ε1": 9.5, "ε2": 4.7}, "interband_ε2": {"0.5 eV": 0.03, "0.75 eV": 0.0, "1 eV": 0.01, "1.25 eV": 0.63, "1.5 eV": 2.1, "2 eV": 5.0, "3 eV": 4.2, "5 eV": 5.3}, "colour_CIELAB": {"L*": 59, "a*": 2, "b*": 6, "C*": 6}, "sunlight_absorbed_by_an_opaque_piece_percent": 76, "daylight_through_a_10_nm_film_percent": 56, "absorption_of_a_small_sphere_in_water_um2_per_um3": {"400 to 700 nm": 9.2, "700 to 1350 nm": 1.4}, "mean_interband_ε2_from_800_to_2500_nm": 0.48}, "ground_state": {"method": "r²SCAN", "program": "dft", "energy_above_hull_meV_per_atom": 44, "magnetic_order": "ferromagnetic"}, "notes_on_the_results": {"notes": ["With the transitions between bands, the lowest plasmon lies at 0.57 eV, where the mean ε₁ rises through zero and ε₂, with the free electrons' part, is 1.2.", "Up to 8 eV, the mean ε₂ of the transitions between bands has local peaks of 5.8 at 2.2 eV, 6.6 at 4.1 eV, 6.7 at 4.7 eV and 5.4 at 6.3 eV. It is already over 1 at 0.3 eV, the lowest energy that is looked at, so no onset is given. But it falls under 1 higher up. Counting only energies below 5 eV, it stays there longest from 0.35 eV, and that stretch ends at 1.32 eV. It stays under 1 from the plasmon up to 1.32 eV, which is a clear window of 0.74 eV.", "The absorption of a small sphere of it in water has no strong, clear peak between 0.5 and 5 eV, but rises to 41 μm² per μm³ by 5 eV. The sphere's plasmon needs ε₁ near −3.5 and a small ε₂.", "The remaining notes are on the crystal's structure and ground state.", "The ground state's Fermi level lies about 0.4 eV below a gap of about 0.8 eV, with 2 holes between them for every 20 atoms."]}, "run_times": {"this_property": ["r²SCAN single point with independent-particle optics (20 atoms, 8×8×8 k-mesh, 193 bands, k·p interpolation between the k-points, spin-polarised): 51 s on 16 vCPUs (AMD EPYC)."]}}